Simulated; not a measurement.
{"formula": "MnIn2Ti2S6", "space_group": "C2/m", "property": "relaxed structure and formation energy", "method": {"name": "r²SCAN", "program": "dft", "known_error": "On magnetic metals in our tests, it missed measured formation enthalpies by 0.08 eV per atom and volumes by 2% on average. Its competing phases and elements may have used any of our builds. Put on one zero, their energies agreed within 0.13 meV per atom in nine of ten, but about one magnetic run in fifty ended in another state."}, "notes": ["A learned potential took the relaxation's first steps, and DFT finished it. No distortion of lower symmetry was looked for, except any that an order of spins or orbitals brings, so the crystal may be unstable against one.", "The hull is built from a list of measured and predicted phases of these elements, in the same method. Most of those were relaxed by a learned potential and then loosely by DFT, which in a few left the potential's cell as it was.", "In our tests the cohesive energies of 22 transition metals missed by 0.4 eV per atom on average, and a compound carries its elements' errors in proportion.", "A label such as S1 counts that element's sites, in the structure's order.", "Our list of phases has no other structure of this formula, so none was compared.", "r²SCAN can give a metal moments that are too large, or that the real one lacks, and can choose the wrong order."], "caution": "Some of these results are doubtful; see the notes after them.", "values": {"formation_energy_eV_per_atom": -1.107, "energy_above_hull_meV_per_atom": 100, "cohesive_energy_eV_per_atom": 4.3, "band_gap_eV": 0.0, "states_at_fermi_level_per_eV_per_atom": 0.07, "unenhanced_sommerfeld_coefficient_mJ_per_K2_per_mol_of_atoms": 0.17, "density_g_per_cm3": 4.01, "volume_Å3_per_atom": 21.57, "magnetic_order": "ferromagnetic", "kind_of_order_is_decided_in_this_method": false, "net_moment_μB_per_formula_unit": 4.99, "dimensions_of_bonding": 3, "is_polar": false, "nearest_neighbours_Å": {"Ti–S": 2.45, "Mn–S": 2.52, "In–S": 2.99}, "neighbours": {"Mn": "6 S (2 at 2.52 and 4 at 2.57 Å) [MnS₆ octahedron, angles 87 to 93°]", "In": "6 S (2 at 2.99, 2 at 3.00 and 2 at 3.04 Å) and 3 In (1 at 3.48 and 2 at 3.61 Å)", "Ti": "6 S (4 at 2.45 and 2 at 2.46 Å) [TiS₆ octahedron]", "S1": "2 Ti at 2.45 Å, 1 Mn at 2.52 Å and 2 In at 3.04 Å", "S2": "2 Ti at 2.45 and 2.46 Å, 1 Mn at 2.57 Å and 2 In at 2.99 and 3.00 Å"}, "shortest_distances_of_other_pairs_Å": {"Ti–Ti": 3.56, "Mn–Ti": 3.56}, "lowest_mixture_of_other_formulas": [{"formula": "Ti2S3", "space_group": "Cc", "share_of_atoms": 0.455, "formation_energy_eV_per_atom": -1.641, "structure_is_by_analogy": true}, {"formula": "InS", "space_group": "P6_3/mmc", "share_of_atoms": 0.364, "formation_energy_eV_per_atom": -0.707, "structure_is_by_analogy": true}, {"formula": "MnS", "space_group": "F-43m", "share_of_atoms": 0.182, "formation_energy_eV_per_atom": -1.12, "structure_is_from": "the Materials Project"}], "energy_above_that_mixture_meV_per_atom": 100}, "structure": {"cell": {"a": 6.159, "b": 10.712, "c": 7.456, "beta": 105.29}, "sites": [["Mn", "2a", 0, 0, 0], ["In", "4h", 0, 0.1623, 0.5], ["Ti", "4g", 0, 0.3332, 0], ["S", "4i", 0.283, 0, 0.8091], ["S", "8j", 0.2349, 0.1745, 0.1947]], "relaxed_in": "r²SCAN", "before_relaxation": {"source": "a calculated one from the Alexandria database", "space_group": "C2/m", "cell": {"a": 6.12, "b": 10.686, "c": 7.537, "beta": 105.58}, "sites": [["Mn", "2a", 0, 0, 0], ["In", "4h", 0, 0.1648, 0.5], ["Ti", "4g", 0, 0.3327, 0], ["S", "4i", 0.2747, 0, 0.8105], ["S", "8j", 0.2334, 0.1715, 0.1931]]}}, "notes_on_the_results": {"notes": ["The states at the Fermi level are averaged over about 0.1 eV. Its bands overlap so little that this average may be what gives it most of them, so they and the Sommerfeld coefficient are only rough.", "Through its 6 S, Mn shares edges with 4 In and 6 Ti, and corners with 4 In. Through its 6 S, In shares edges with 2 Mn, 3 In and 4 Ti, and corners with 2 Mn and 4 Ti. Through its 6 S, Ti shares edges with 3 Mn, 4 In and 3 Ti, and corners with 4 In.", "The formation energy is relative to antiferromagnetic δ-Mn (lower in r²SCAN than its usual form), tetragonal In, ω-Ti (lower in r²SCAN than its usual form) and orthorhombic S₈.", "The InS in the mixture lies 5 meV per atom below a measured form, which is in space group Pnnm (COD 1540925).", "The MnS in the mixture lies 45 meV per atom below its usual form, which is in space group Fm-3m (COD 9008675).", "The magnetic order is undecided, since the lowest states are too close to rank with confidence.", "It has no gap, as the valence and conduction bands overlap, by at least 0.15 eV.", "Its bands, in r²SCAN, touch or overlap only slightly, and that functional can close a real gap."]}, "run_times": {"relaxation_and_ground_state": ["The learned potential PET-OMat, first guess at the structure, which DFT may not use (11 atoms): 9 s on 4 vCPUs (AMD EPYC).", "r²SCAN single point (11 atoms, 45 k-points, spin-polarised): 12 s on 4 vCPUs (AMD EPYC).", "r²SCAN single point, 10 runs (spin-polarised): from 9 s (11 atoms, 245 k-points, light settings) to 20 s (22 atoms, 120 k-points, light settings) on 16 vCPUs (AMD EPYC), summing to 2.4 min.", "r²SCAN relaxation, 5 runs (spin-polarised): from 18 s (11 atoms, 80 k-points, 7 steps) to 51 s (22 atoms, 180 k-points, 3 steps) on 16 vCPUs (AMD EPYC), summing to 2.6 min.", "r²SCAN single point with band energies, 2 runs (11 atoms, 360 k-points, spin-polarised): 19 s (bands at 18 k-points) and 37 s (bands at 257 k-points) on 16 vCPUs (AMD EPYC).", "Together these used 96 vCPU-minutes."]}}